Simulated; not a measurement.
{"formula": "BeTe", "space_group": "F-43m", "property": "phonon-limited carrier mobility", "of": {"carriers": "electrons"}, "method": {"name": "Iterated Boltzmann equation with all phonons and electron–phonon matrix elements in PBEsol at the structure given, dipoles and quadrupoles included, on bands that our own script fitted to HSE06's, without spin–orbit coupling", "program": "ABINIT 10.8.3, and our DFT code for HSE06's bands", "known_error": "It leaves out defects, dopants and two-phonon scattering, and in our tests on ten mobilities it gave 0.7 to 3.2 times the measured value, and typically 1.7 times."}, "notes": ["The remaining notes are on the crystal's structure and ground state.", "The gap in r²SCAN is typically 20 to 30% too narrow, by our tests.", "With spin–orbit coupling a gap in r²SCAN is usually too narrow, so it needn't be nearer the real one than the gap without."], "caution": "Some of these results are doubtful; see the notes after them.", "values": {"drift_mobility_300K_cm2_per_V_s": 430, "weighted_mobility_300K_cm2_per_V_s": 420, "diffusion_coefficient_300K_cm2_per_s": 11, "momentum_relaxation_time_300K_fs": 90, "acoustic_branches_share_of_resistance_to_nearest_5_percent": 30, "conductivity_mass_300K_in_electron_masses": 0.37, "density_of_states_mass_of_all_valleys_300K_in_electron_masses": 0.99, "effective_density_of_states_300K_1e19_per_cm3": 2.5, "modelled_seebeck_coefficient_at_1e18_per_cm3_300K_microvolt_per_K": -440, "modelled_highest_power_factor_300K_microwatt_per_cm_K2": 42, "electronic_permittivity": 6.7, "static_permittivity": 7.9, "highest_phonon_energy_meV": 66}, "structure": {"cell": {"a": 5.658}, "sites": [["Be", "4a", 0, 0, 0], ["Te", "4c", 0.25, 0.25, 0.25]], "relaxed_in": "r²SCAN", "starting_structure": "a calculated one from the Materials Project"}, "ground_state": {"method": "r²SCAN", "program": "our DFT code", "energy_above_hull_meV_per_atom": 0, "magnetic_order": "none"}, "notes_on_the_results": {"notes": ["The power factor isn't converged with the carriers' mesh of wavevectors.", "The electrons lie in three valleys at X.", "The permittivities are PBEsol's, with its gap widened by 0.80 eV, as much as HSE06 widens it between PBEsol's edges. 1/ε∞ − 1/ε₀, together with the polar phonons' energy, sets how strongly those of long wavelength scatter. At shorter wavelengths the scattering keeps more of PBEsol's own screening.", "The Seebeck coefficient and the power factor are from a model with these carriers alone, in which the conductivity is a power of the energy, fitted to the Boltzmann equation's solution. The power factor is the highest within the doping that the model covers, at about 2 × 10¹⁹ per cm³. The model leaves out scattering by dopants, screening by their carriers, and phonon drag. In our tests on 19 samples of seven crystals, within the doping that it covers, it gave 0.3 to 1.4 times the measured Seebeck coefficients, and typically 0.8 times. It gave 1.2 to 6 times four measured power factors. With a third as many wavevectors the power factor is 46% higher, so it isn't converged and is probably too high.", "With PBEsol's own bands (conductivity mass 0.37 mₑ) and electronic permittivity (7.5), the mobility would be about the same. With a third as many wavevectors for the carriers, the mobility is 17% higher, so a finer mesh would probably lower it further."]}, "run_times": {"this_property": ["ABINIT, PBEsol search for band valleys with its ground state (2 atoms): 22 s on 32 vCPUs (AMD EPYC).", "ABINIT, PBEsol DFPT electron–phonon coupling with its ground state and iterative Boltzmann mobilities (2 atoms, 4×4×4 q-mesh, k-meshes up to 50×50×50 near the band edge): 4.0 min on 32 vCPUs (AMD EPYC)."]}}